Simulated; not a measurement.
{"formula": "S", "space_group": "Fddd", "property": "band gap", "method": {"name": "HSE06, without phonons or spin–orbit coupling, but for the values that name the coupling", "program": "dft", "known_error": ""}, "notes": ["HSE06's band edges were sought on its k-mesh, at points where the ground state's bands lie at or near their edges, and where its own levels pointed to a narrower gap. So a place that symmetry doesn't fix is usually taken from those bands, and is only rough.", "Coordinates of k are in the reciprocal axes of the conventional cell."], "structure": {"origin_choice": 2, "cell": {"a": 10.345, "b": 12.696, "c": 24.438}, "sites": [["S", "32h", 0.0337, 0.2839, 0.4241], ["S", "32h", 0.0354, 0.0899, 0.8801], ["S", "32h", 0.0444, 0.2664, 0.0031], ["S", "32h", 0.1052, 0.0458, 0.6997]], "relaxed_in": "r²SCAN+rVV10", "starting_structure": "a measured one from the Crystallography Open Database"}, "values": {"band_gap_eV": 3.0, "gap_type": "indirect", "valence_top_at": "Γ", "conduction_bottom_at": "near k = (0.87, 0, 0.04)", "least_direct_gap_eV": 3.18, "least_direct_gap_at": "Γ", "band_gap_with_spin_orbit_eV": 3.0}, "measured": ["Measured: band gap 2.5 eV.", "Measured: band gap 2.6 eV (300 K).", "Measured: band gap 2.65 eV (298 K)."], "ground_state": {"method": "r²SCAN+rVV10", "program": "dft", "energy_above_hull_meV_per_atom": 0, "band_gap_eV": 2.22, "magnetic_order": "none"}, "notes_on_the_results": {"notes": ["Spin–orbit coupling doesn't change the gap in r²SCAN on this structure, and so is taken not to change HSE06's."]}, "run_times": {"this_property": ["HSE06 single point with band energies (32 atoms, 15 k-points, bands at 6 k-points): 31 s on 32 vCPUs (AMD EPYC).", "r²SCAN single point (32 atoms, 15 k-points): 12 s on 4 vCPUs (AMD EPYC).", "r²SCAN single point (32 atoms, 63 k-points): 9 s on 16 vCPUs (AMD EPYC).", "r²SCAN single point with band energies, 3 runs (32 atoms, 15 k-points): from 8 s (bands at 15 k-points) to 17 s (bands at 42 k-points) on 16 vCPUs (AMD EPYC), summing to 33 s.", "r²SCAN+SOC single point with band energies (32 atoms, 15 k-points, with a search for the band edges over many further k-points): 22 s on 16 vCPUs (AMD EPYC).", "Together these used 34 vCPU-minutes.", "Of these, the runs added for a study of the band edges with spin–orbit coupling (methods run: r²SCAN, r²SCAN+SOC) used 18 vCPU-minutes.", "A calculation may also rest on runs that weren't added for it."]}}